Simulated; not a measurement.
{"formula": "NiTiO3", "space_group": "R-3", "property": "the optical frequencies, with the atoms that move in each", "method": {"name": "lattice dynamics at Γ, starting from the crystal as relaxed in r²SCAN+U (U = 2.4 eV on Ni and 1.4 eV on Ti)", "program": "our DFT code", "run_in": "r²SCAN+U", "as_run": ["Our DFT code calculated the vibrations at Γ from displacements in r²SCAN+U, for the relaxed crystal, in its magnetic order."], "in_general": "The harmonic frequencies at the zone centre of the primitive cell are calculated in the ground state's own method and magnetic order, for a metal or an insulator. They leave out the longitudinal shift, anharmonicity and the rest of the zone, so they can't show that a crystal is stable. Against 15 or more crystals' measurements, r²SCAN's and HSE06's highest frequency was typically 2 or 3% off, more if soft. Our DFT code gives the force constants, or VASP the forces on displaced atoms, from which our own scripts take them. The scripts impose the crystal's symmetry and the acoustic sum rule, and find the modes."}, "notes": ["Our DFT code calculated the vibrations at Γ from displacements in r²SCAN+U, for the relaxed crystal, in its magnetic order."], "structure": {"cell": {"a": 5.042, "c": 13.797}, "sites": [["Ni", "6c", 0, 0, 0.1496], ["Ti", "6c", 0, 0, 0.356], ["O", "18f", 0.0157, 0.7015, 0.2533]], "relaxed_in": "r²SCAN+U (U = 2.4 eV on Ni and 1.4 eV on Ti)", "starting_structure": "a measured one from the Crystallography Open Database"}, "values": {"lowest_optical_vibration_at_Γ_in_cm⁻¹": 193, "highest_vibration_at_Γ_without_the_longitudinal_shift_in_cm⁻¹": 706}, "notes_on_the_results": {"notes": ["Optical vibrations at Γ in cm⁻¹, each with the element that has the largest share of its kinetic energy: 193 (79% Ni), 231 (×2, 91% Ni), 238 (×2, 49% Ni), 247 (79% Ti), 283 (54% Ni), 293 (×2, 96% O), 311 (×2, 80% O), 343 (×2, 53% Ti), 376 (58% O), 393 (99% O), 431 (×2, 94% O), 465 (×2, 72% O), 479 (98% O), 496 (73% O), 542 (×2, 87% O), 615 (×2, 86% O), 684 (96% O), 706 (99% O). In a polar crystal these are the transverse frequencies.", "Each element's frequency in cm⁻¹, if one of its atoms moved in every primitive cell, all in step, with the other atoms held, as a root mean square over sites and directions: Ni 226, Ti 342 and O 464. The root mean square of all the frequencies at Γ, with the three acoustic ones as zero, is 404 cm⁻¹."]}, "run_times": {"this_calculation": ["Our DFT code, r²SCAN+U finite-difference Γ-point phonons with their ground state (20 atoms, 49 k-points, spin-polarised): 25 min on 16 vCPUs (Intel Xeon)."]}}